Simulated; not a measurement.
{"formula": "C16H12CdN10O6", "space_group": "P-1", "property": "effective masses", "method": {"name": "r²SCAN+rVV10 without spin–orbit coupling or phonons, as the bare bands' conductivity masses, averaged over each edge's carriers at 300 K", "program": "The DFT code and BoltzTraP2 26.3.1"}, "notes": ["A carrier's mass is the harmonic mean over directions.", "The distance to the next band is the least at one k-point, among the states within 0.1 eV of the edge.", "A density-of-states mass gives the effective density of states at 300 K, and can lie under the conductivity mass where a band isn't parabolic.", "Values are capped at 50 mₑ. A heavier mass is only rough, and the interpolation's noise can make it far too light.", "Coordinates of k are in the reciprocal axes of the conventional cell.", "The remaining notes are on the crystal's structure and ground state.", "The gap in r²SCAN+rVV10 is typically 20 to 30% too narrow, by our tests."], "caution": "Some of these results are doubtful; see the notes after them.", "structure": {"cell": {"a": 7.627, "b": 7.358, "c": 9.392, "alpha": 81.18, "beta": 66.37, "gamma": 80.09}, "sites": [["Cd", "1a", 0, 0, 0], ["C", "2i", 0.1793, 0.8366, 0.4277], ["C", "2i", 0.2336, 0.4165, 0.7424], ["C", "2i", 0.2289, 0.2614, 0.0746], ["C", "2i", 0.3753, 0.5254, 0.7142], ["C", "2i", 0.3801, 0.7406, 0.3645], ["C", "2i", 0.4494, 0.7739, 0.9683], ["C", "2i", 0.4698, 0.1586, 0.6642], ["C", "2i", 0.4333, 0.5535, 0.3361], ["O", "2i", 0.1496, 0.1302, 0.7456], ["O", "2i", 0.1395, 0.5081, 0.3429], ["O", "2i", 0.3273, 0.2674, 0.3838], ["N", "2i", 0.0728, 0.2254, 0.1053], ["N", "2i", 0.2824, 0.2339, 0.7186], ["N", "2i", 0.2962, 0.8444, 0.9776], ["N", "2i", 0.2892, 0.4353, 0.3567], ["N", "2i", 0.3908, 0.3224, 0.0371], ["H", "2i", 0.0814, 0.4647, 0.7848], ["H", "2i", 0.0851, 0.7529, 0.5259], ["H", "2i", 0.1165, 0.8602, 0.3394], ["H", "2i", 0.1803, 0.9687, 0.4656], ["H", "2i", 0.3347, 0.6699, 0.736], ["H", "2i", 0.4917, 0.0136, 0.6462]], "relaxed_in": "r²SCAN+rVV10", "starting_structure": "a measured one from the Crystallography Open Database"}, "values": {"electron_mass_mₑ": 8.0, "electron_masses_by_direction_mₑ": {"at 21° from [110]": 4.6, "at 14° from [1−1−1]": 9.3, "at 14° from [01−1]": 20}, "electron_density_of_states_mass_mₑ": 6.7, "effective_density_of_conduction_states_at_300_K_per_cm3": 4.4e+20, "conduction_bottom_at": "Γ", "distance_to_the_next_conduction_band_eV": 0.04, "hole_mass_mₑ": 11, "hole_masses_by_direction_mₑ": {"at 10° from a": 5.5, "at 4° from [01−1]": 14, "at 12° from [1−1−1]": "over 50"}, "hole_density_of_states_mass_mₑ": 8.1, "effective_density_of_valence_states_at_300_K_per_cm3": 5.8e+20, "valence_top_at": "zone-boundary point k = (0.5, 0.5, 0)", "distance_to_the_next_valence_band_eV": 0.07}, "ground_state": {"method": "r²SCAN+rVV10", "program": "dft", "energy_above_hull_meV_per_atom": 473, "magnetic_order": "none"}, "notes_on_the_results": {"notes": ["Holes, whose edge lies at the zone-boundary point k = (0.5, 0.5, 0): 5.52 mₑ at 10° from a, 13.5 at 4° from [01−1] and 59 at 12° from [1−1−1], with a harmonic mean of 11.0. Their density-of-states mass, with all bands and valleys, is 8.14 mₑ. At the edge's own wavevector, the next band lies 0.19 eV lower. Among the states within 0.1 eV of the edge, that vertical distance falls to about 0.07 eV.", "The remaining notes are on the crystal's structure and ground state.", "The crystal's relaxation moved far from the starting structure.", "Its volume ends 8% smaller than in the measured structure from which it began. The calculation leaves out thermal and zero-point expansion."], "on_the_method": {"known_error": "We have no test on bands as narrow as its electrons' and holes', whose masses depend strongly on the functional, and whose real carriers often hop as small polarons."}}, "run_times": {"this_property": ["r²SCAN+rVV10 single point with band energies, 4 runs (45 atoms, 3×3×3 k-mesh): from 17 s (bands at 61 k-points) to 46 s (bands at 320 k-points) on 16 vCPUs (AMD EPYC), summing to 2.3 min.", "BoltzTraP2, band interpolation and Boltzmann transport (45 atoms, 6 bands, 322 irreducible k-points): 3 s on 4 vCPUs (Intel Xeon).", "Together these used 37 vCPU-minutes."]}}